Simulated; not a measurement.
{"formula": "CaY3Zr2N6", "space_group": "C2/m", "property": "Bader charges", "method": {"name": "r²SCAN, with Bader's analysis of the density", "program": "our DFT code", "known_error": "In our tests on over 100 crystals, our DFT code's and VASP's mean charges of an element differed by 0.01 e in the median, and by about 0.3 e at most, in perchlorates, where our DFT code's match a calculation with all the electrons."}, "notes": ["A Bader charge is not an oxidation state: in a salt it's usually smaller, and in an alloy it also counts how the atoms share the space.", "Our own script averages the atoms' charges, and gives any maximum of the density on a bond between two like atoms of a non-metal or metalloid to those atoms.", "Electrons between the atoms, as in an electride, count as an atom's unless the density has a maximum there."], "values": {"mean_charges_e": {"Ca": 1.4, "Y": 1.9, "Zr": 2.22, "N": -1.92}, "mean_basin_volumes_Å3": {"Ca": 11.1, "Y": 12.9, "Zr": 11.6, "N": 15.1}}, "structure": {"cell": {"a": 14.674, "b": 3.371, "c": 6.782, "beta": 103.09}, "sites": [["Ca", "2a", 0, 0, 0], ["Y", "2c", 0, 0, 0.5], ["Y", "4i", 0.3348, 0, 0.1656], ["Zr", "4i", 0.3355, 0, 0.6679], ["N", "4i", 0.1708, 0, 0.1017], ["N", "4i", 0.171, 0, 0.5738], ["N", "4i", 0.4894, 0, 0.7359]], "relaxed_in": "r²SCAN", "starting_structure": "a calculated one from the Alexandria database"}, "ground_state": {"method": "r²SCAN", "program": "our DFT code", "energy_above_hull_meV_per_atom": 34, "magnetic_order": "none"}, "run_times": {"this_property": ["Our DFT code, r²SCAN single point with Bader charges (12 atoms, 640 k-points): 14 s on 16 vCPUs (AMD EPYC)."]}}